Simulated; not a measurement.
{"formula": "La2MgZr", "space_group": "P4/mmm", "property": "optical response and colour of a metal", "method": {"name": "r²SCAN", "program": "dft", "known_error": "In our tests on 21 metals, its reflectance near 633 nm missed the measured one by 4 percentage points in the median, but by 19 to 28 in copper, TiN and AuAl₂, and in an earlier test by 38 in VN."}, "notes": ["The spectrum is that of independent particles, without local fields or spin–orbit coupling. The free electrons' damping isn't calculated, but taken as 0.1 eV. The transitions between bands are smeared by 0.1 eV, and their lifetimes, which would smooth peaks and dips, are left out.", "A reflectance is a flat surface's at normal incidence, and the colour is that of its mirror reflection in daylight. They and ε are means over polarisations. The film is free-standing and has that mean ε, and the sunlight is AM1.5G. The sphere is far smaller than the wavelength, and a value for a range is a mean over photon energy.", "r²SCAN misplaces the f levels of La, so the transitions from or to them are unreliable.", "The lowest plasmon is taken as the first energy at which ε₁ rises through zero with an ε₂ under 2, or under 5 if that zero is sharp. The strongest peak of energy loss can lie far higher. Over 8 eV ε₁ often grazes zero, so the plasmon can be many eV wide, and another zero could have counted. Its energy hasn't been tested against measurement."], "values": {"unscreened_plasma_energy_of_free_electrons_eV": 4.07, "least_unscreened_plasma_energy_over_polarisations_eV": 3.44, "polarisation_of_plasmon_and_onset": "across c", "lowest_plasmon_eV": 11.24, "interband_onset_eV": null, "reflectance_percent": {"450 nm": 63, "550 nm": 69, "633 nm": 72, "650 nm": 72}, "permittivity_at_633_nm": {"ε1": -16, "ε2": 21}, "interband_ε2": {"0.5 eV": 84, "0.75 eV": 60, "1 eV": 49, "1.25 eV": 39, "1.5 eV": 34, "2 eV": 20, "3 eV": 10, "5 eV": 4.2}, "plasmonic_quality_−ε1/ε2_at_633_nm": 0.73, "colour_CIELAB": {"L*": 86, "a*": 1, "b*": 4, "C*": 5}, "sunlight_absorbed_by_an_opaque_piece_percent": 30, "daylight_through_a_10_nm_film_percent": 23, "width_of_hyperbolic_range_eV": 0.0, "absorption_of_a_small_sphere_in_water_um2_per_um3": {"400 to 700 nm": 16, "700 to 1350 nm": 3.6}, "mean_interband_ε2_from_800_to_2500_nm": 50}, "structure": {"cell": {"a": 3.445, "c": 10.1}, "sites": [["La", "2g", 0, 0, 0.2563], ["Mg", "1c", 0.5, 0.5, 0], ["Zr", "1d", 0.5, 0.5, 0.5]], "relaxed_in": "r²SCAN", "starting_structure": "a calculated one from the Alexandria database"}, "ground_state": {"method": "r²SCAN", "program": "dft", "energy_above_hull_meV_per_atom": 130, "magnetic_order": "none"}, "notes_on_the_results": {"notes": ["The free electrons' plasma energy is 4.07 eV (4.4 across c and 3.4 along c). The plasmon is given for light polarised across c, where the crystal conducts best. With the transitions between bands, the lowest plasmon lies at 11.24 eV, where that polarisation's ε₁ rises through zero and ε₂, with the free electrons' part, is 0.41.", "For light polarised across c, the ε₂ of the transitions between bands is already over 1 at 0.3 eV, the lowest energy that is looked at, so no onset is given. A clear window, in which it stays under 1 just above the plasmon, is looked for only where the plasmon lies under 5 eV.", "At 633 nm, depending on the polarisation, it reflects 69% across c and 77% along c, a contrast of 8 points.", "The absorption of a small sphere of it in water has no strong, clear peak between 0.5 and 5 eV, but rises to 126 μm² per μm³ by 5 eV. The sphere's plasmon needs ε₁ near −3.5 and a small ε₂."]}, "run_times": {"this_property": ["r²SCAN single point with independent-particle optics (4 atoms, 486 k-points, 86 bands, k·p interpolation between the k-points): 69 s on 4 vCPUs (Intel Xeon)."]}}